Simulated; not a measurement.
{"formula": "Na8CmO6", "space_group": "P-1", "property": "orbital make-up of the electronic states", "method": {"name": "r²SCAN, with Löwdin's projections of the states", "program": "our DFT code", "known_error": "In our tests on 61 crystals, our DFT code and VASP agreed within 0.05 eV on a centre and 1 point on a share nine times in ten, but another choice of orbitals often changes a share by 10 to 60% of itself, and typically moves a centre by 0.1 eV, or by 0.3 for an early metal's d and 0.7 for a metal's p."}, "notes": ["Our DFT code projects the states on free atoms' orbitals, made orthogonal by Löwdin's method, and our own script averages over energy, so counts and shares are approximate.", "A shell's centre is the mean energy of the middle 80% of its filled states, over all its element's atoms, and its marks are the means around their 10% and 90% points. Its count includes its share of the bonds, so a formally empty shell has one too.", "What a shell has below the lowest energy that is counted, as in the 2s bands of N, O and F, is left out, so its count can be short.", "Energies are from the valence-band top, and states are counted down to −12 eV. A shell may have gaps between its marks, so its centre is a mean and needn't be a level. Weight in a distant band can pull a mark far out, and the centre too.", "In reality the 5f states of Cm are much changed by spin–orbit coupling and by correlation, which are left out, so their figures are only a rough guide.", "The shares of the highest filled and the lowest empty state are means over any states that are degenerate with them. Those within 0.3 eV can differ, since a flatter band nearby can outweigh that state.", "The rest of the states lies in shells that aren't named, such as most elements' outer s, or in no orbital, as between the atoms. Most metals' empty p shells aren't projected on, so their neighbours' counts and shares take in part of that weight.", "The d shell of Cm is wide enough to take in part of the neighbours' states, so its weight in the filled states can be too high.", "The remaining notes are on the crystal's structure and ground state.", "Nearly all the compounds of Cm from which the hull is built are copies of like elements' compounds, so a missing competing phase is likelier than usual.", "A partly filled 5f shell has several states in r²SCAN, and a calculation can end in one that is up to 0.1 eV per atom above the lowest, with another gap and another ranking of the magnetic orders. An order of the 5f electrons can distort a crystal far more here than it really does: in our tests it strained a cubic one by 3.5%.", "The ground state's moments on curium are the spins alone, without the orbital moments that spin–orbit coupling brings. The real moments on curium, and their order, may be quite different, or they may vanish.", "r²SCAN puts the filled 5f levels of curium too high and the empty ones too low, so the real gap may be much wider than r²SCAN's, as it was by 1.5 to 2 eV in our tests of three dioxides.", "With spin–orbit coupling a gap in r²SCAN is usually too narrow, so it needn't be nearer the real one than the gap without.", "r²SCAN can choose the wrong magnetic order, or give one to a crystal that really has none."], "structure": {"cell": {"a": 6.214, "b": 6.43, "c": 6.713, "alpha": 92.49, "beta": 115.31, "gamma": 117.87}, "sites": [["Na", "2i", 0.1538, 0.2448, 0.6543], ["Na", "2i", 0.2651, 0.5024, 0.3653], ["Na", "2i", 0.288, 0.6312, 0.974], ["Na", "2i", 0.4071, 0.903, 0.651], ["Cm", "1a", 0, 0, 0], ["O", "2i", 0.1126, 0.9002, 0.7647], ["O", "2i", 0.1521, 0.7732, 0.2313], ["O", "2i", 0.4606, 0.3669, 0.2212]], "relaxed_in": "r²SCAN", "starting_structure": "a guess, made by putting other elements into another crystal's structure, with its cell estimated from like compounds, by learned potentials and a fit to DFT's volumes"}, "values": {"filled_shells": {"Cm 6d": {"electrons_per_atom": 1.5, "centre_eV": -2.63, "lower_mark_eV": -3.2, "upper_mark_eV": -1.8}, "Cm 5f": {"electrons_per_atom": 6.9, "centre_eV": -1.83, "lower_mark_eV": -3.0, "upper_mark_eV": -0.5}, "O 2p": {"electrons_per_atom": 5.2, "centre_eV": -1.79, "lower_mark_eV": -3.1, "upper_mark_eV": -0.8}}, "shares_within_0.3_eV_of_the_valence_band_top_percent": {"O 2p": 59, "Cm 5f": 35, "the rest": 5}, "shares_within_0.3_eV_of_the_conduction_band_bottom_percent": {"O 2p": 49, "Cm 5f": 45, "the rest": 6}, "shares_of_the_highest_filled_state_percent": {"O 2p": 65, "Cm 5f": 32, "the rest": 3}, "shares_of_the_lowest_empty_state_percent": {"Cm 5f": 47, "O 2p": 41, "the rest": 11}, "other_spins_edge_below_the_valence_band_top_eV": 0.78, "other_spins_edge_above_the_conduction_band_bottom_eV": 2.06, "top_and_bottom_have_opposite_spins": false}, "ground_state": {"method": "r²SCAN", "program": "our DFT code", "energy_above_hull_meV_per_atom": 30, "magnetic_order": "ferromagnetic"}, "notes_on_the_results": {"notes": ["The remaining notes are on the crystal's structure and ground state.", "The crystal's relaxation began in space group R-3 with 15 atoms in the primitive cell, and didn't keep that symmetry."]}, "run_times": {"this_property": ["Our DFT code, r²SCAN single point with density of states (15 atoms, 180 k-points, 1,200-point k-mesh for the density of states, spin-polarised): 2.5 min on 16 vCPUs (Intel Xeon)."]}}